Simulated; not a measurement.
{"formula": "Sm3Os", "space_group": "Pnma", "property": "Bader charges", "method": {"name": "r²SCAN, with Bader's analysis of the density", "program": "our DFT code", "known_error": "In our tests on ten compounds of lanthanides with 4f in the core, our DFT code's charge on the lanthanide was 0.03 to 0.08 e higher than VASP's, and no other element's differed by more."}, "notes": ["Sites are numbered by element in the order of the structure's list, and are given only where an element's atoms differ by 0.05 e or more.", "A Bader charge is not an oxidation state: in a salt it's usually smaller, and in an alloy it also counts how the atoms share the space.", "Our own script averages the atoms' charges, and gives any maximum of the density on a bond between two like atoms of a non-metal or metalloid to those atoms.", "Electrons between the atoms, as in an electride, count as an atom's unless the density has a maximum there.", "The values leave out spin–orbit coupling.", "The remaining notes are on the crystal's structure and ground state.", "Sm is calculated as trivalent, with its 4f electrons held in the core, so their moment and levels are left out. Its PAW file is pslibrary's, regenerated with an added f projector that was set by agreement with VASP.", "The ground state's values with spin–orbit coupling are our DFT code's without it, plus the changes that VASP finds in r²SCAN, since our DFT code can't add it with our PAW files that hold 4f electrons in the core."], "values": {"mean_charges_e": {"Sm": 0.86, "Os": -2.59}, "charges_of_unlike_sites_e": {"Sm1": 0.8, "Sm2": 0.89}, "mean_basin_volumes_Å3": {"Sm": 25.7, "Os": 36.0}}, "structure": {"cell": {"a": 7.435, "b": 9.354, "c": 6.502}, "sites": [["Sm", "4c", 0.0456, 0.25, 0.1345], ["Sm", "8d", 0.1735, 0.0657, 0.6718], ["Os", "4c", 0.3875, 0.25, 0.9611]], "relaxed_in": "r²SCAN", "starting_structure": "a calculated one from the Materials Project"}, "ground_state": {"method": "r²SCAN", "program": "our DFT code", "energy_above_hull_meV_per_atom": 0, "magnetic_order_without_4f_moments": "none"}, "run_times": {"this_property": ["Our DFT code, r²SCAN single point with Bader charges (16 atoms, 200 k-points): 28 s on 16 vCPUs (AMD EPYC)."]}}